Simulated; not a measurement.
{"formula": "Ag2InSnTe4", "space_group": "I-42m", "property": "Bader charges", "method": {"name": "r²SCAN+rVV10, with Bader's analysis of the density", "program": "our DFT code", "known_error": "In our tests on over 100 crystals, our DFT code's and VASP's mean charges of an element differed by 0.01 e in the median, and by about 0.3 e at most, in perchlorates, where our DFT code's match a calculation with all the electrons."}, "notes": ["A Bader charge is not an oxidation state: in a salt it's usually smaller, and in an alloy it also counts how the atoms share the space.", "Our own script averages the atoms' charges, and gives any maximum of the density on a bond between two like atoms of a non-metal or metalloid to those atoms.", "Electrons between the atoms, as in an electride, count as an atom's unless the density has a maximum there.", "The values leave out spin–orbit coupling."], "values": {"mean_charges_e": {"Ag": 0.13, "In": 0.8, "Sn": 0.74, "Te": -0.45}, "mean_basin_volumes_Å3": {"Ag": 25.7, "In": 25.4, "Sn": 30.1, "Te": 42.2}}, "structure": {"cell": {"a": 6.576, "c": 12.751}, "sites": [["Ag", "4d", 0, 0.5, 0.25], ["In", "2a", 0, 0, 0], ["Sn", "2b", 0, 0, 0.5], ["Te", "8i", 0.2428, 0.2428, 0.1318]], "relaxed_in": "r²SCAN+rVV10", "starting_structure": "a calculated one from the Alexandria database"}, "ground_state": {"method": "r²SCAN+rVV10", "program": "our DFT code", "energy_above_hull_meV_per_atom": 88, "magnetic_order": "none"}, "run_times": {"this_property": ["Our DFT code, r²SCAN+rVV10 single point with Bader charges (8 atoms, 392 k-points): 46 s on 4 vCPUs (AMD EPYC)."]}}